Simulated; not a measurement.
{"formula": "Bi2Se2S", "space_group": "R-3m", "property": "one free layer's structure and bands, and the energy to peel it off the crystal", "method": {"name": "r²SCAN+rVV10, with HSE06 for the gap that is marked so", "program": "dft", "known_error": "In our tests its exfoliation energies lay within the wide scatter of measurements for three crystals and 35% under the one measurement for a fourth, the gaps of 11 monolayers were on average a fifth narrower than tunnelling spectra give on a substrate (which itself narrows them), and the ionisation energies of three dichalcogenides were within 0.15 eV of the usual values on a substrate, so that with the narrow gaps their affinities came out 0.4 to 0.6 eV too large, while wide-gap BN's ionisation energy was 1.5 eV too small. Those tests were all without HSE06."}, "notes": ["Here k is in the reciprocal vectors of the layer's cell.", "The layer's other figures leave out spin–orbit coupling.", "The shortest contact between the crystal's layers is Se–Se.", "The layer was relaxed with about 14 Å of vacuum between its images, keeping its symmetry, and wasn't tested for distortions or unstable vibrations. Its cell is converged to about 0.3% by its stress, with any steps made between relaxations in fixed cells.", "The space group and the ground state are the bulk crystal's, as are the sizes of the errors in the later notes, though their warnings about the method hold for the layer too.", "The remaining notes are on the crystal's structure and ground state.", "Without spin–orbit coupling, the gap in r²SCAN+rVV10 of a compound of Pb, Bi or Po can be far wider than the real one, as it is in PbTe and Bi₂Te₃.", "With spin–orbit coupling a gap in r²SCAN+rVV10 is usually too narrow, so it needn't be nearer the real one than the gap without."], "caution": "Some of these results are doubtful; see the notes after them.", "values": {"exfoliation_energy_meV_per_Å2": 18.0, "exfoliation_energy_meV_per_atom": 52, "layer_band_gap_eV": 1.23, "layer_gap_is_direct": false, "layer_least_direct_gap_eV": 1.52, "layer_valence_top_at": "a point near k = (0.2, 0.07)", "layer_conduction_bottom_at": "Γ", "layer_band_gap_hse06_eV": 1.49, "layer_band_gap_with_spin_orbit_eV": 0.67, "layer_ionisation_energy_eV": 6.23, "layer_electron_affinity_eV": 5.0, "layer_magnetic_order": "none", "layer_thickness_between_outermost_nuclei_Å": 6.82, "layer_strain_when_freed_percent": -0.3, "layer_spacing_in_the_crystal_Å": 9.66, "shortest_contact_between_layers_Å": 3.71}, "structure": {"free_layer": {"layer_group_in_its_standard_setting": "p-3m1", "cell": {"a": 4.083, "b": 4.083, "gamma": 120.0}, "columns": ["element", "x", "y", "height_Å"], "atoms": [["Bi", 0.6667, 0.3333, -1.831], ["Bi", 0.3333, 0.6667, 1.831], ["Se", 0.3333, 0.6667, -3.412], ["Se", 0.6667, 0.3333, 3.412], ["S", 0.0, 0.0, 0.0]], "relaxed_in": "r²SCAN+rVV10"}, "bulk_crystal": {"cell": {"a": 4.096, "c": 28.965}, "sites": [["Bi", "6c", 0, 0, 0.3962], ["Se", "6c", 0, 0, 0.216], ["S", "3a", 0, 0, 0]], "relaxed_in": "r²SCAN+rVV10", "starting_structure": "a calculated one from the Alexandria database"}}, "ground_state": {"method": "r²SCAN+rVV10", "program": "dft", "energy_above_hull_meV_per_atom": 0, "magnetic_order": "none"}, "notes_on_the_results": {"notes": ["Where the edges lie is less sure than the gap, since other valleys may come close.", "In HSE06, by the DFT code, at the same positions and without spin–orbit coupling, the layer's gap is 1.49 eV, indirect by 0.27 eV. The crystal's gap in HSE06 is 0.81 eV.", "In the DFT code's r²SCAN+rVV10, the layer's gap is 0.67 eV with spin–orbit coupling and 1.23 eV without.", "The remaining notes are on the crystal's structure and ground state.", "Learned potentials relaxed some other structures of this formula and put them higher, and DFT didn't calculate them, so one may still be lower."]}, "run_times": {"this_property": ["r²SCAN+rVV10 single point, 8 runs (5 atoms): from 5 s to 11 s (both of those: 256 k-points) on 4 vCPUs, summing to 57 s.", "r²SCAN+rVV10 relaxation in a fixed cell, 3 runs (5 atoms, 64 k-points, cell with vacuum, 3 steps): 16 to 34 s each on 4 vCPUs (AMD EPYC), summing to 71 s.", "r²SCAN+rVV10 single point with band energies, 4 runs (5 atoms, 36 k-points, cell with vacuum): from 7 s (bands at 46 k-points) to 16 s (bands at 33 k-points) on 4 vCPUs, summing to 38 s.", "HSE06 single point with band energies, 2 runs (5 atoms): 48 s (121 k-points, bands at 4 k-points) and 1.9 min (98 k-points, bands at 1 k-point, cell with vacuum) on 16 vCPUs (AMD EPYC).", "r²SCAN+rVV10+SOC single point with band energies (5 atoms, 25 k-points, bands at 12 k-points, cell with vacuum): 69 s on 4 vCPUs (AMD EPYC).", "r²SCAN+rVV10+SOC single point with band energies (5 atoms, 25 k-points, with a search for the band edges, cell with vacuum): 19 s on 16 vCPUs (AMD EPYC).", "Together these used 63 vCPU-minutes."]}}